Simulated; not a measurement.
{"formula": "VPt", "space_group": "P4/mmm", "property": "magnetic ordering temperature, exchange couplings and magnons", "method": {"name": "r²SCAN linear response, with a classical Monte Carlo", "program": "The DFT code and UppASD 6.0.2"}, "notes": ["The spins are turned slightly, with all the electrons free to relax, and the energy is mapped on E = −Σ J e·e over pairs of unit vectors, so a positive J favours parallel spins.", "The response is on a k-mesh of 1,458 points, with 52 empty bands and a smearing of 0.1 eV.", "The Curie–Weiss temperature is much rougher than an ordering temperature, and can have the wrong sign where couplings compete.", "A coupling's neighbours are the number of such pairs that an atom of its first site has, on average.", "The values leave out spin–orbit coupling.", "The remaining notes are on the crystal's structure and ground state.", "A real form can lie above another if it is made at high pressure or temperature. DFT can also misrank two forms, as r²SCAN puts rutile above anatase, and hcp Co above bcc.", "r²SCAN can give a metal moments that are too large, or that the real one lacks, and can choose the wrong order."], "caution": "Some of these results are doubtful; see the notes after them.", "values": {"neel_temperature_K": 320, "mean_field_temperature_K": 511, "curie_weiss_temperature_K": -1340, "model_keeps_the_order": true, "magnon_bandwidth_meV": 269, "fastest_magnon_speed_km_per_s": 100, "mean_spins_with_what_they_induce_μB": {"V": 1.03}, "chief_couplings": [{"pair": "V–V", "distance_Å": 2.71, "neighbours": 4, "spins": "opposed", "J_meV": -41.9}, {"pair": "V–V", "distance_Å": 3.83, "neighbours": 4, "spins": "parallel", "J_meV": -18.7}, {"pair": "V–V", "distance_Å": 3.88, "neighbours": 2, "spins": "parallel", "J_meV": -8.1}, {"pair": "V–V", "distance_Å": 4.73, "neighbours": 8, "spins": "opposed", "J_meV": -6.8}, {"pair": "V–V", "distance_Å": 5.41, "neighbours": 4, "spins": "parallel", "J_meV": -1.9}, {"pair": "V–V", "distance_Å": 6.05, "neighbours": 8, "spins": "opposed", "J_meV": -1.1}]}, "structure": {"cell": {"a": 2.706, "c": 3.878}, "sites": [["V", "1a", 0, 0, 0], ["Pt", "1d", 0.5, 0.5, 0.5]], "relaxed_in": "r²SCAN", "starting_structure": "a measured one from the Crystallography Open Database"}, "ground_state": {"method": "r²SCAN", "program": "dft", "energy_above_hull_meV_per_atom": 41, "magnetic_order": "antiferromagnetic"}, "notes_on_the_results": {"notes": ["With all its spins parallel, the crystal lies 43 meV per spin above this order in r²SCAN, which is far less than in the model. So its spins don't follow the model, and none of these values can be relied on.", "In this calculation it is a metal.", "All of one atom's couplings add up to: V +132 meV. In such a sum each counts as positive where it favours this order. The model fades them out between 7 and 14 Å, and each sum is of the faded ones, though the chief couplings are given whole. In the model, parallel spins lie 240 meV per spin above this order, with the structure held.", "In the model this order is stable against every small turn, so no spiral, canting or other order lies lower.", "Moments this small change their size as they turn, which the model leaves out, so the temperatures may be wrong by a factor of two or more. Couplings that oppose this order cancel 47% of those that favour it. The Monte Carlo's figure is sensitive to errors in that share.", "The magnons are from linear spin-wave theory without anisotropy. The higher magnons would be broadened by the electrons' spin flips.", "The remaining notes are on the crystal's structure and ground state.", "The crystal lies 41 meV per atom above another structure of this formula, one from the Materials Project in space group Pmma."]}, "run_times": {"this_property": ["r²SCAN single point (4 atoms, 250 k-points, spin-polarised, light settings): 14 s on 4 vCPUs (AMD EPYC).", "r²SCAN single point with exchange couplings (4 atoms, 1,458 k-points, spin-polarised): 5.9 min on 16 vCPUs (AMD EPYC).", "UppASD, classical Heisenberg Monte Carlo temperature scan with the model's ground state and spin waves (2 spins and 398 couplings per cell, supercells of some thousands of spins): 25 s on 16 vCPUs (AMD EPYC).", "Together these used 1.7 vCPU-hours."]}}